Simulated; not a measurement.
{"formula": "La2Pt4Zn5", "space_group": "Fmmm", "property": "plasma frequency and Fermi velocity", "method": {"name": "r²SCAN", "program": "The DFT code and BoltzTraP2 26.3.1", "known_error": "In our tests on 28 metals, its plasma frequencies missed the measured ones by 13% in the median and were mostly too high, most of all in the magnets Fe and FeSn, at 1.7 and 2.6 times the measured."}, "notes": ["BoltzTraP2 interpolated the bands from 3780 irreducible k-points. The sums over the Fermi surface are at 300 K, without spin–orbit coupling. The plasma frequency is Drude's, unscreened. All electrons are taken to have one mean free path λ, which isn't calculated. Correlations that make electrons heavier are left out."], "values": {"plasma_frequency_eV": 3.25, "rms_fermi_velocity_1e5_m_per_s": 4.6, "resistivity_times_mean_free_path_1e-16_ohm_m2": 23.2, "lowest_plasma_frequency_eV": 3.06, "highest_plasma_frequency_eV": 3.6, "resistivity_times_mean_free_path_along_best_axis_1e-16_ohm_m2": 22.0, "resistivity_times_mean_free_path_along_worst_axis_1e-16_ohm_m2": 24.4}, "structure": {"cell": {"a": 5.354, "b": 9.731, "c": 16.083}, "sites": [["La", "8i", 0, 0, 0.3498], ["Pt", "16m", 0, 0.1538, 0.1277], ["Zn", "4a", 0, 0, 0], ["Zn", "8e", 0.25, 0.25, 0], ["Zn", "8f", 0.25, 0.25, 0.25]], "relaxed_in": "r²SCAN", "starting_structure": "a calculated one from the Alexandria database"}, "ground_state": {"method": "r²SCAN", "program": "dft", "energy_above_hull_meV_per_atom": 42, "magnetic_order": "none"}, "notes_on_the_results": {"notes": ["The plasma frequency is 3.60 eV along c, 3.08 along a and 3.06 along b, with a root mean square of 3.25. On their own k-mesh, these sums have 0.36 states per eV and atom at the Fermi level.", "The resistivity times λ is 22.0 × 10⁻¹⁶ Ω m² along c, 23.4 along a and 24.4 along b, with a harmonic mean of 23.2."]}, "run_times": {"this_property": ["r²SCAN single point with band energies, 11 runs (11 atoms, 240 k-points): from 10 s (bands at 72 k-points) to 47 s (bands at 1,330 k-points) on 16 vCPUs (AMD EPYC), summing to 5.5 min.", "BoltzTraP2, band interpolation and Boltzmann transport, 4 runs (11 atoms, 5 bands): from 3 s (72 irreducible k-points) to 14 s (1,330 irreducible k-points) on 4 vCPUs, summing to 26 s.", "BoltzTraP2, band interpolation and Boltzmann transport (11 atoms, 5 bands, 3,780 irreducible k-points): 45 s on 32 vCPUs (AMD EPYC).", "Together these used 1.9 vCPU-hours."]}}